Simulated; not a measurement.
{"formula": "Bi2(O2)F6", "space_group": "P2_1/c", "property": "Bader charges", "method": {"name": "r²SCAN, with Bader's analysis of the density", "program": "our DFT code", "known_error": "In our tests on over 100 crystals, our DFT code's and VASP's mean charges of an element differed by 0.01 e in the median, and by about 0.3 e at most, in perchlorates, where our DFT code's match a calculation with all the electrons."}, "notes": ["A Bader charge is not an oxidation state: in a salt it's usually smaller, and in an alloy it also counts how the atoms share the space.", "Our own script averages the atoms' charges, and gives any maximum of the density on a bond between two like atoms of a non-metal or metalloid to those atoms.", "The values leave out spin–orbit coupling.", "The remaining notes are on the crystal's structure and ground state.", "Where the moments lie on non-metals, the gap in r²SCAN can be far narrower than a hybrid functional's.", "r²SCAN can choose the wrong magnetic order, or give one to a crystal that really has none."], "caution": "The crystal's structure or ground state is in some doubt; see the notes after the results.", "structure": {"cell": {"a": 4.386, "b": 11.662, "c": 5.943, "beta": 94.75}, "sites": [["Bi", "4e", 0.2169, 0.1522, 0.4602], ["O", "4e", 0.1089, 0.5097, 0.5656], ["F", "4e", 0.051, 0.723, 0.3759], ["F", "4e", 0.2484, 0.5647, 0.0505], ["F", "4e", 0.4099, 0.1815, 0.8174]], "relaxed_in": "r²SCAN", "starting_structure": "a calculated one from the Alexandria database"}, "values": {"mean_charges_e": {"Bi": 2.26, "O": 0.0, "F": -0.75}, "mean_basin_volumes_Å3": {"Bi": 17.4, "O": 14.0, "F": 14.7}}, "ground_state": {"method": "r²SCAN", "program": "our DFT code", "energy_above_hull_meV_per_atom": 95, "magnetic_order": "antiferromagnetic", "kind_of_order_is_decided_in_this_method": false}, "notes_on_the_results": {"notes": ["The remaining notes are on the crystal's structure and ground state.", "The magnetic order is undecided, since the lowest states are too close to rank with confidence.", "The gap depends on the order: in r²SCAN and on the same k-points, another state, with a net moment of 1.0 μB per formula unit, has a gap that is 0.12 eV narrower."]}, "run_times": {"this_property": ["Our DFT code, r²SCAN single point with Bader charges (40 atoms, 72 k-points, spin-polarised): 75 s on 16 vCPUs (AMD EPYC)."]}}